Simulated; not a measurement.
{"formula": "LiTiSi2O6", "space_group": "C2/c", "property": "Raman spectrum", "method": {"name": "harmonic modes at Γ, from force constants by displacements in r²SCAN+U", "program": "The DFT code, with our own scripts for the modes and their symmetries", "known_error": "In our tests on 11 magnets with a gap, ten of them with a U, half of 62 measured Raman lines were met within 1.2%, and nine in ten within 3.8%."}, "notes": ["Only a few kinds of bond are examined in naming a mode's motion, so it may also stretch others.", "Scattering by magnons is left out.", "Wavevectors q are in the reciprocal axes of the conventional cell.", "The remaining notes are on the crystal's structure and ground state.", "The measured crystal that matches it was made under high pressure, and may be only metastable at normal pressure.", "r²SCAN+U can choose the wrong magnetic order, or give one to a crystal that really has none.", "A U can give moments to a compound with one d electron that really has none, as it does the metal SrVO₃, and VO₂, whose ions really pair."], "caution": "Some of these results are doubtful; see the notes after them.", "structure": {"cell": {"a": 9.617, "b": 8.879, "c": 5.335, "beta": 109.93}, "sites": [["Li", "4e", 0, 0.2503, 0.25], ["Ti", "4e", 0, 0.5987, 0.25], ["Si", "8f", 0.1992, 0.088, 0.7266], ["O", "8f", 0.1193, 0.4159, 0.1586], ["O", "8f", 0.1255, 0.2513, 0.6558], ["O", "8f", 0.1433, -0.0079, 0.4498]], "relaxed_in": "r²SCAN+U (U = 1.4 eV on Ti)", "starting_structure": "a measured one from the Crystallography Open Database"}, "values": {"lines_allowed_by_symmetry": 30, "strongest_line_cm-1": null, "strongest_line_percent_of_area": null, "strongest_line_efficiency_1e-9_per_cm_per_sr": null, "total_efficiency_1e-9_per_cm_per_sr": null, "lines": [{"frequency_cm-1": 90, "symmetry": "Ag", "kinetic_energy_and_motion": "O 87%"}, {"frequency_cm-1": 134, "symmetry": "Bg", "kinetic_energy_and_motion": "O 58%, Si 34%"}, {"frequency_cm-1": 164, "symmetry": "Bg", "kinetic_energy_and_motion": "O 56%, Ti 36%"}, {"frequency_cm-1": 182, "symmetry": "Ag", "kinetic_energy_and_motion": "O 48%, Si 37%"}, {"frequency_cm-1": 207, "symmetry": "Ag", "kinetic_energy_and_motion": "O 47%, Si 34%, Ti 19%"}, {"frequency_cm-1": 226, "symmetry": "Bg", "kinetic_energy_and_motion": "O 55%, Ti 22%, Li 21%"}, {"frequency_cm-1": 249, "symmetry": "Bg", "kinetic_energy_and_motion": "Li 51%, Ti 24%, O 19%"}, {"frequency_cm-1": 250, "symmetry": "Ag", "kinetic_energy_and_motion": "O 50%, Ti 27%"}, {"frequency_cm-1": 285, "symmetry": "Bg", "kinetic_energy_and_motion": "O 53%, Ti 22%, Li 18%"}, {"frequency_cm-1": 296, "symmetry": "Bg", "kinetic_energy_and_motion": "O 62%, Ti 23%"}, {"frequency_cm-1": 304, "symmetry": "Ag", "kinetic_energy_and_motion": "O 47%, Li 35%"}, {"frequency_cm-1": 317, "symmetry": "Bg", "kinetic_energy_and_motion": "O 58%, Ti 26%"}, {"frequency_cm-1": 328, "symmetry": "Ag", "kinetic_energy_and_motion": "O 51%, Li 44%"}, {"frequency_cm-1": 347, "symmetry": "Bg", "kinetic_energy_and_motion": "O 36%, Li 35%, Si 21%"}, {"frequency_cm-1": 373, "symmetry": "Bg", "kinetic_energy_and_motion": "O 66%, Li 31%"}, {"frequency_cm-1": 392, "symmetry": "Ag", "kinetic_energy_and_motion": "O 77%"}, {"frequency_cm-1": 400, "symmetry": "Ag", "kinetic_energy_and_motion": "O 88%"}, {"frequency_cm-1": 476, "symmetry": "Bg", "kinetic_energy_and_motion": "O 40%, Si 23%, Ti 19%"}, {"frequency_cm-1": 497, "symmetry": "Ag", "kinetic_energy_and_motion": "O 81%, Si 19%"}, {"frequency_cm-1": 505, "symmetry": "Bg", "kinetic_energy_and_motion": "O 91%"}, {"frequency_cm-1": 567, "symmetry": "Ag", "kinetic_energy_and_motion": "O 53%, Si 34%"}, {"frequency_cm-1": 572, "symmetry": "Bg", "kinetic_energy_and_motion": "O 63%, Si 25%"}, {"frequency_cm-1": 672, "symmetry": "Ag", "kinetic_energy_and_motion": "O 64%, Si 34%"}, {"frequency_cm-1": 781, "symmetry": "Bg", "kinetic_energy_and_motion": "Si 84%, O 16%; stretches Si–O"}, {"frequency_cm-1": 834, "symmetry": "Bg", "kinetic_energy_and_motion": "O 78%, Si 21%; stretches Si–O"}, {"frequency_cm-1": 928, "symmetry": "Ag", "kinetic_energy_and_motion": "O 58%, Si 41%; stretches Si–O"}, {"frequency_cm-1": 955, "symmetry": "Bg", "kinetic_energy_and_motion": "O 59%, Si 40%; stretches Si–O"}, {"frequency_cm-1": 1023, "symmetry": "Ag", "kinetic_energy_and_motion": "O 73%, Si 27%; stretches Si–O"}, {"frequency_cm-1": 1041, "symmetry": "Ag", "kinetic_energy_and_motion": "O 75%, Si 24%; stretches Si–O"}, {"frequency_cm-1": 1093, "symmetry": "Bg", "kinetic_energy_and_motion": "O 89%; stretches Si–O"}], "optical_modes_by_where_symmetry_allows_them": {"Raman": "14Ag + 16Bg", "infrared": "13Au + 14Bu"}}, "ground_state": {"method": "r²SCAN+U", "program": "dft", "energy_above_hull_meV_per_atom": 0, "magnetic_order": "ferromagnetic", "kind_of_order_is_decided_in_this_method": false}, "notes_on_the_results": {"notes": ["The lines' areas aren't calculated. The DFT code gives a magnet's only in a GGA, and in PBEsol without a U this one has no gap, or almost none.", "Its harmonic spectrum, by frozen waves, has a mode of 79i cm⁻¹ at the zone-boundary point q = (1, 0, 0), so the crystal may distort at 0 K, and all of this is for the undistorted structure.", "The remaining notes are on the crystal's structure and ground state.", "The magnetic order is undecided, since the lowest states are too close to rank with confidence."]}, "run_times": {"this_property": ["r²SCAN+U finite-difference Γ-point phonons with their ground state (20 atoms, 75 k-points, spin-polarised): 10 min on 16 vCPUs (Intel Xeon).", "PBEsol single point (20 atoms, 45 k-points, spin-polarised): 6 s on 4 vCPUs (AMD EPYC).", "Together these used 2.8 vCPU-hours."]}}